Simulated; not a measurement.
{"material": "amorphous SiO₂/largely crystalline HfO₂ with an oxide layer of 75% Lu and 25% Nb", "family": "dipole layers between amorphous silica and largely crystalline hafnia", "design": {"dopant": "Lu", "codopant": "Nb", "share": 25}, "added_cations_1e14_per_cm2": {"Lu": 5.44, "Nb": 1.81}, "method": "Learned potentials made this structure. NEP89 quenched the two films, and PET-MAD relaxed them, and then, with every mass set to 25 u, melted the middle of the stack at 5000 K, held it at 3200 K for 4.5 ps, cooled it to 1400 K in 9 ps and then to 100 K, and relaxed it. r²SCAN at 500 eV (PAW, Γ point, dipole correction) then relaxed it for up to 12 steps, towards 0.12 eV/Å. Atoms tagged 0 stayed where the potentials put them, and those tagged 2 moved as one body. The undoped stacks' and crystalline oxides' values were calculated beforehand in the DFT code, with the same PAW files. A threshold shift is the vacuum step of a blank, which is the same stack with a layer of HfO₂, less this stack's.", "check_against_measurements": "This method missed its check: for six elements, differences between mean shifts were 0.32 V off, where 0.25 was allowed and predicting no change gives 0.44. That supports a large change's direction, and not its size. The other quantities are unchecked. No measured shift was compared for Lu. No measured shift was compared for Nb.", "limits": "There is no silicon channel, gate metal or fixed charge, and the layer was put at the interface by hand. The potentials have no explicit long-range electrostatics. PET-MAD's energies favour large dipoles more than r²SCAN's do, so it probably exaggerates differences between layers. The slab's free faces can set its gap. The melt's height is fixed by an assumed volume for each oxide, which the added thickness mostly repeats.", "note": "This is one small glass. Its step scatters from glass to glass by 0.6 to 1.2 V, depending on the layer, so only the mean of many is a prediction. A state's shares are as the DFT code divides it among the atoms, and another division would give other shares.", "zero_of_the_shifts": "The blank only adds HfO₂ to HfO₂, which should shift nothing, yet its vacuum step lies 0.26 ± 0.05 V from that of the stack with no layer, for an unknown cause. So the zero of these shifts is unsure by about that much, and those from the blank were mostly more negative than the measured ones. This layer's mean shift is negative from the blank and positive from the stack with no layer, so the calculation doesn't show which way it moves a threshold.", "threshold_shift_of_all_cells_V": {"mean": -0.088, "standard_error": 0.078, "cells": 126, "mean_from_the_stack_with_no_layer": 0.186}, "r2SCAN": {"vacuum_step_hafnia_less_silica_eV": -1.952, "slab_gap_eV": 3.682, "highest_filled_state_shares": {"Si": 0.0, "O": 0.93, "Hf": 0.06, "Lu": 0.0, "Nb": 0.0}, "lowest_empty_state_shares": {"Si": 0.02, "O": 0.36, "Hf": 0.0, "Lu": 0.05, "Nb": 0.57}, "threshold_shift_V": -0.353, "largest_force_left_eV_per_angstrom": 0.116, "dopants": {"Lu": {"effective_coordination_number": 5.0, "oxygen_bond_angstrom": 2.208, "share_of_its_oxygens_on_Si": 0.59, "share_of_its_oxygens_on_Hf": 0.32}, "Nb": {"effective_coordination_number": 4.15, "oxygen_bond_angstrom": 1.891, "share_of_its_oxygens_on_Si": 0.56, "share_of_its_oxygens_on_Hf": 0.11}}, "Si_O_Si_bridges": 38, "oxygens_on_one_Si": 20, "O_O_bonds": 0}, "structure_from_the_learned_potentials": {"cell_angstrom": [10.5, 10.5, 29.0], "elements": "Si O Si Si Si O O Si O O Si O O O O O Si O Si O O O O Si O Si Si O O O O Si O O O Si Si Si O O O Si Si Si Si O Si O O O O O O Si O O Si O O O O O O O O O Si O O Si O O Hf Hf O O O O Hf O Hf O O O O O O O Hf O O O O Hf Hf O O O Hf Hf O O Hf Hf O O O Hf O O O O O O O Hf Hf O Hf O O O O O O O O Hf O Hf O Hf Hf O O Hf O Hf O Hf O Hf Hf O Lu Lu O Nb Lu Lu O Nb O O O Lu Lu O O O O O O O O O", "tags": "0001010000011000011101010110001101000011101101101010110000110100111010112122212111221112112122221221222122112211222122111122111212112112212211111111111111111111111111", "positions_angstrom": [[4.517, 4.554, 6.043], [3.075, 4.313, 6.736], [4.161, 9.939, 6.06], [6.266, 6.925, 10.73], [8.043, 7.101, 6.126], [4.283, 0.818, 10.073], [4.951, 3.144, 5.387], [3.866, 0.668, 8.541], [1.1, 3.578, 8.403], [8.564, 9.489, 8.492], [5.426, 1.963, 6.404], [7.844, 10.149, 11.213], [9.985, 2.74, 12.915], [9.339, 2.092, 8.131], [1.422, 2.11, 6.296], [8.844, 5.83, 5.529], [1.598, 0.598, 6.877], [6.12, 1.016, 12.721], [2.258, 10.375, 13.25], [7.543, 7.769, 10.245], [9.036, 8.365, 6.188], [6.591, 5.921, 11.964], [6.899, 2.22, 6.969], [0.387, 5.563, 12.989], [2.257, 0.732, 8.355], [6.648, 4.399, 12.547], [8.487, 9.079, 10.109], [7.51, 6.721, 7.623], [4.508, 1.939, 7.758], [8.569, 0.456, 6.234], [5.148, 3.757, 12.751], [10.378, 8.443, 12.277], [5.689, 4.797, 7.15], [5.565, 10.368, 17.779], [2.621, 10.382, 5.841], [6.006, 6.187, 7.922], [9.541, 4.578, 6.245], [8.461, 1.982, 6.75], [5.066, 7.947, 11.151], [5.755, 6.022, 9.495], [9.966, 8.705, 10.711], [9.264, 9.726, 7.024], [5.861, 1.243, 16.945], [5.14, 7.187, 16.279], [1.624, 3.633, 6.85], [0.904, 9.65, 12.708], [7.173, 10.335, 12.71], [5.227, 0.574, 5.589], [7.23, 4.326, 14.061], [0.638, 4.596, 5.986], [9.883, 3.272, 10.317], [5.017, 7.252, 7.201], [9.947, 4.91, 17.139], [4.744, 8.356, 12.684], [9.304, 4.631, 7.878], [4.519, 5.859, 5.052], [5.155, 7.275, 5.575], [0.322, 10.137, 7.069], [0.747, 7.104, 12.616], [3.633, 9.537, 12.854], [6.736, 7.377, 5.191], [4.086, 8.368, 16.075], [4.384, 8.617, 5.154], [4.37, 9.854, 7.7], [1.861, 4.81, 12.867], [8.189, 10.36, 14.028], [9.284, 3.59, 11.76], [8.979, 3.137, 5.728], [2.011, 6.626, 15.132], [10.008, 3.449, 8.763], [2.483, 1.398, 12.649], [7.655, 3.513, 11.625], [3.686, 2.901, 22.428], [1.946, 6.656, 19.733], [8.929, 1.49, 21.942], [3.688, 1.529, 23.902], [1.938, 4.019, 22.125], [3.727, 0.098, 20.004], [0.187, 2.904, 22.423], [7.134, 2.577, 20.286], [5.399, 1.051, 19.936], [3.578, 5.331, 20.242], [5.434, 1.49, 21.942], [3.684, 6.788, 23.873], [0.095, 5.404, 19.884], [0.241, 7.962, 20.278], [0.16, 0.135, 19.935], [1.941, 9.276, 22.114], [5.328, 6.557, 19.774], [4.681, 1.534, 15.892], [7.186, 4.349, 23.946], [8.966, 7.896, 18.284], [3.683, 4.346, 23.948], [0.189, 8.159, 22.394], [5.434, 5.497, 23.512], [8.935, 4.016, 22.131], [6.255, 8.946, 13.171], [3.692, 9.585, 23.932], [8.939, 0.234, 23.52], [0.21, 9.279, 18.345], [5.434, 4.017, 22.136], [0.188, 4.349, 23.94], [7.189, 8.155, 22.398], [3.584, 3.948, 18.836], [0.185, 6.789, 23.866], [5.432, 6.744, 21.92], [3.771, 2.603, 20.305], [9.019, 6.673, 19.876], [5.443, 9.273, 22.117], [1.938, 6.748, 21.916], [10.359, 9.353, 16.284], [5.517, 2.322, 18.213], [7.183, 1.531, 23.903], [0.19, 9.586, 23.932], [0.188, 1.53, 23.893], [8.944, 1.32, 19.81], [3.69, 8.156, 22.395], [7.183, 6.789, 23.874], [7.104, 3.812, 18.555], [3.722, 7.772, 20.106], [8.965, 2.834, 18.419], [2.039, 5.115, 18.254], [8.93, 6.745, 21.916], [7.193, 9.586, 23.937], [8.884, 6.913, 15.43], [1.91, 10.374, 18.063], [1.989, 2.581, 18.364], [1.938, 5.497, 23.504], [8.918, 0.067, 18.061], [7.184, 2.903, 22.429], [0.181, 2.628, 20.306], [9.054, 0.377, 15.929], [8.936, 5.497, 23.507], [10.097, 2.08, 15.558], [7.061, 7.885, 20.157], [5.441, 0.235, 23.521], [1.942, 1.492, 21.94], [0.338, 3.854, 18.613], [8.938, 9.274, 22.114], [1.942, 0.235, 23.518], [7.178, 0.024, 19.857], [1.998, 1.095, 19.794], [7.252, 9.073, 18.363], [7.509, 5.394, 19.656], [5.435, 3.686, 15.183], [3.304, 10.225, 16.483], [2.118, 0.241, 14.818], [7.844, 8.172, 14.704], [0.273, 6.708, 16.346], [1.255, 2.663, 14.095], [4.532, 5.678, 15.843], [3.14, 5.624, 14.234], [3.16, 3.791, 14.835], [7.304, 1.476, 16.315], [8.99, 8.189, 13.075], [4.456, 1.797, 11.842], [8.882, 3.957, 15.487], [9.685, 5.162, 11.994], [6.302, 7.203, 15.123], [1.333, 7.605, 18.009], [7.023, 4.097, 16.599], [5.811, 7.436, 17.813], [7.583, 9.233, 16.263], [5.302, 4.904, 18.512], [4.208, 6.98, 13.362], [0.004, 5.043, 14.496]]}, "structure_after_r2SCAN": {"cell_angstrom": [10.5, 10.5, 29.0], "elements": "Si O Si Si Si O O Si O O Si O O O O O Si O Si O O O O Si O Si Si O O O O Si O O O Si Si Si O O O Si Si Si Si O Si O O O O O O Si O O Si O O O O O O O O O Si O O Si O O Hf Hf O O O O Hf O Hf O O O O O O O Hf O O O O Hf Hf O O O Hf Hf O O Hf Hf O O O Hf O O O O O O O Hf Hf O Hf O O O O O O O O Hf O Hf O Hf Hf O O Hf O Hf O Hf O Hf Hf O Lu Lu O Nb Lu Lu O Nb O O O Lu Lu O O O O O O O O O", "tags": "0001010000011000011101010110001101000011101101101010110000110100111010112122212111221112112122221221222122112211222122111122111212112112212211111111111111111111111111", "positions_angstrom": [[4.517, 4.554, 6.043], [3.075, 4.313, 6.736], [4.161, 9.939, 6.06], [6.168, 7.118, 10.67], [8.043, 7.101, 6.126], [4.285, 0.817, 10.067], [4.951, 3.144, 5.387], [3.866, 0.668, 8.541], [1.1, 3.578, 8.403], [8.564, 9.489, 8.492], [5.426, 1.963, 6.404], [7.767, 10.361, 11.094], [9.815, 3.216, 12.993], [9.339, 2.092, 8.131], [1.422, 2.11, 6.296], [8.844, 5.83, 5.529], [1.598, 0.598, 6.877], [6.078, 1.313, 12.589], [2.205, 10.644, 13.128], [7.476, 7.929, 10.247], [9.036, 8.365, 6.188], [6.482, 6.21, 11.97], [6.899, 2.22, 6.969], [0.278, 5.888, 12.799], [2.257, 0.732, 8.355], [6.543, 4.645, 12.396], [8.429, 9.222, 10.095], [7.51, 6.721, 7.623], [4.508, 1.939, 7.758], [8.569, 0.456, 6.234], [5.044, 4.006, 12.537], [10.371, 8.679, 12.229], [5.689, 4.797, 7.15], [5.471, 10.645, 17.548], [2.621, 10.382, 5.841], [6.006, 6.187, 7.922], [9.541, 4.578, 6.245], [8.461, 1.982, 6.75], [4.938, 8.138, 10.997], [5.737, 6.09, 9.497], [9.909, 8.928, 10.695], [9.264, 9.726, 7.024], [5.831, 1.515, 16.728], [4.976, 7.483, 16.123], [1.624, 3.633, 6.85], [0.832, 9.922, 12.678], [7.08, 10.589, 12.566], [5.227, 0.574, 5.589], [7.104, 4.526, 13.901], [0.638, 4.596, 5.986], [9.864, 3.281, 10.328], [5.017, 7.252, 7.201], [9.924, 5.158, 16.873], [4.641, 8.599, 12.523], [9.304, 4.631, 7.878], [4.519, 5.859, 5.052], [5.155, 7.275, 5.575], [0.322, 10.137, 7.069], [0.815, 7.365, 12.384], [3.572, 9.824, 12.714], [6.736, 7.377, 5.191], [3.861, 8.618, 15.995], [4.384, 8.617, 5.154], [4.37, 9.854, 7.7], [1.687, 5.007, 12.859], [8.124, 10.592, 13.848], [9.219, 3.889, 11.66], [8.979, 3.137, 5.728], [1.873, 6.855, 15.029], [10.008, 3.449, 8.763], [2.371, 1.651, 12.468], [7.597, 3.847, 11.448], [3.605, 3.173, 22.208], [1.865, 6.926, 19.503], [8.848, 1.762, 21.722], [3.607, 1.801, 23.682], [1.858, 4.291, 21.905], [3.638, 0.395, 19.726], [0.106, 3.177, 22.203], [7.049, 2.857, 20.075], [5.319, 1.339, 19.715], [3.516, 5.612, 20.034], [5.354, 1.763, 21.722], [3.603, 7.061, 23.653], [0.001, 5.675, 19.648], [0.157, 8.242, 20.064], [0.073, 0.402, 19.769], [1.86, 9.548, 21.894], [5.245, 6.829, 19.567], [4.662, 1.824, 15.669], [7.106, 4.622, 23.726], [8.87, 8.168, 18.087], [3.602, 4.619, 23.728], [0.109, 8.431, 22.174], [5.354, 5.769, 23.292], [8.854, 4.288, 21.911], [6.155, 9.207, 12.971], [3.611, 9.857, 23.712], [8.858, 0.507, 23.3], [0.118, 9.533, 18.186], [5.353, 4.289, 21.916], [0.108, 4.621, 23.72], [7.108, 8.428, 22.178], [3.522, 4.232, 18.628], [0.105, 7.061, 23.646], [5.351, 7.016, 21.7], [3.698, 2.885, 20.092], [8.938, 6.936, 19.665], [5.363, 9.546, 21.897], [1.858, 7.021, 21.696], [10.229, 9.511, 16.06], [5.477, 2.594, 17.986], [7.103, 1.803, 23.683], [0.11, 9.859, 23.712], [0.107, 1.802, 23.673], [8.875, 1.597, 19.591], [3.61, 8.429, 22.175], [7.103, 7.061, 23.654], [7.048, 4.089, 18.339], [3.637, 8.054, 19.893], [8.899, 3.115, 18.227], [1.98, 5.382, 18.078], [8.85, 7.018, 21.696], [7.112, 9.858, 23.717], [8.476, 7.112, 15.495], [1.764, 10.662, 17.86], [1.936, 2.851, 18.126], [1.857, 5.769, 23.284], [8.88, 0.333, 17.858], [7.103, 3.175, 22.209], [0.132, 2.901, 20.077], [9.013, 0.623, 15.735], [8.855, 5.769, 23.286], [10.104, 2.299, 15.432], [6.978, 8.164, 19.959], [5.36, 0.507, 23.301], [1.861, 1.765, 21.72], [0.28, 4.141, 18.363], [8.858, 9.546, 21.894], [1.861, 0.507, 23.298], [7.097, 0.31, 19.627], [1.896, 1.392, 19.574], [7.162, 9.336, 18.163], [7.435, 5.676, 19.439], [5.346, 3.956, 15.048], [3.265, 10.538, 16.388], [2.107, 0.585, 14.682], [7.7, 8.42, 14.587], [0.024, 7.095, 16.092], [1.273, 2.86, 13.995], [4.412, 5.953, 15.713], [3.01, 5.89, 14.128], [3.076, 4.023, 14.725], [7.287, 1.733, 16.125], [9.066, 8.34, 13.125], [4.382, 2.029, 11.703], [8.842, 4.195, 15.213], [9.705, 5.45, 11.676], [6.042, 7.606, 14.912], [1.213, 7.855, 17.8], [6.987, 4.359, 16.396], [5.705, 7.721, 17.624], [7.466, 9.545, 16.096], [5.243, 5.172, 18.314], [4.027, 7.262, 13.22], [-0.332, 5.672, 14.276]]}, "run_times": ["melt and quench of 2 cells with the learned potential PET-MAD, 64 runs (166 atoms): 3,004 to 6,030 s each on 4 vCPUs (AMD EPYC).", "r²SCAN relaxation, 127 runs (166 atoms): 113 to 1,209 s each on 16 vCPUs (AMD EPYC, Intel Xeon).", "HSE06 single point, 4 runs (166 atoms): 428 to 587 s each on 16 vCPUs (AMD EPYC)."]}